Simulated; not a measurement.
{"formula": "Mg5RhAu6", "space_group": "Immm", "property": "Bader charges", "method": {"name": "r²SCAN, with Bader's analysis of the density", "program": "our DFT code", "known_error": "In our tests on over 100 crystals, our DFT code's and VASP's mean charges of an element differed by 0.01 e in the median, and by about 0.3 e at most, in perchlorates, where our DFT code's match a calculation with all the electrons."}, "notes": ["Sites are numbered by element in the order of the structure's list, and are given only where an element's atoms differ by 0.05 e or more.", "A Bader charge is not an oxidation state: in a salt it's usually smaller, and in an alloy it also counts how the atoms share the space.", "Our own script averages the atoms' charges, and gives any maximum of the density on a bond between two like atoms of a non-metal or metalloid to those atoms.", "Electrons between the atoms, as in an electride, count as an atom's unless the density has a maximum there.", "The values leave out spin–orbit coupling."], "values": {"mean_charges_e": {"Mg": 1.63, "Rh": -0.32, "Au": -1.3}, "charges_of_unlike_sites_e": {"Au1": -1.22, "Au2": -1.34}, "mean_basin_volumes_Å3": {"Mg": 5.5, "Rh": 18.4, "Au": 26.3}}, "structure": {"cell": {"a": 4.385, "b": 7.011, "c": 13.253}, "sites": [["Mg", "2a", 0, 0, 0], ["Mg", "4i", 0, 0, 0.3486], ["Mg", "4j", 0.5, 0, 0.1727], ["Rh", "2d", 0.5, 0, 0.5], ["Au", "4h", 0, 0.2682, 0.5], ["Au", "8l", 0, 0.2461, 0.1669]], "relaxed_in": "r²SCAN", "starting_structure": "a calculated one from the Alexandria database"}, "ground_state": {"method": "r²SCAN", "program": "our DFT code", "energy_above_hull_meV_per_atom": 32, "magnetic_order": "none"}, "run_times": {"this_property": ["Our DFT code, r²SCAN single point with Bader charges (12 atoms, 480 k-points): 16 s on 16 vCPUs (AMD EPYC)."]}}